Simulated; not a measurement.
{"series": "the passivants of one O vacancy (at O200, a vacancy of O) in a stack of SiO₂ on strained Si₀.₅Ge₀.₅(001), by the passivant", "what_changes": "the passivant", "about": "These values are gathered from the members' own records, and the series may have further members that aren't given here. A pair of members is compared in the methods that have both. The methods disagree on it if two put it in opposite orders, each by more than any stated margin, and it's otherwise too close to tell if one is within that margin. Signs are counted likewise. A percentage is null where the mean size is within the margin. Agreement between methods doesn't show that they're right.", "quantities": [{"quantity": "the binding energy against the free atoms or radicals, in eV, with the Fermi level at mid-gap in Si₀.₅Ge₀.₅", "methods_and_checks": ["Plane-wave PAW DFT, with waves that fade out about a cutoff of 510 eV and end at 561, the one k-point (¼, ¼, ¼) and 0.01 eV of Gaussian smearing. The meta-GGA r²SCAN and the screened hybrid HSE06 each relaxed all the atoms, at a fixed lattice. The learned potential PET-MAD proposed the forms. Each defect is in its lowest held charge, and a group such as OH is whole unless a note says otherwise. A layer's band edges are calculated apart, in the same functional on a k-mesh, and lined up by the potential at its inner atoms. They are the bulk material's, and lack a thin layer's confinement, though a monolayer's are those of the lone sheet. A crystal's have r²SCAN's shift from spin–orbit coupling, which nothing else has, and a glass's lie in the tails of its bands. Against 10 measured activation energies of H₂'s reaction with dangling bonds and of the H's loss, with zero-point terms, HSE06 was 0.35 eV off on average (16% of their size). That missed our marks, but beat predicting no change between like cases. The others' mean misses were: HISS 0.36 eV (17%), r²SCAN 0.39 eV (18%). At the Si and Ge of a channel, its barriers counted from H₂ in the gas were on average 0.33 eV too low (21%), and its energies to free an H atom 0.48 eV too high (18%). Some of the measured barriers count from H₂ dissolved in the oxide, which could move that first error by 0.1 eV (6%) either way. Those are all in Si, SiGe, SiC or SiO₂, and no other material's, passivant's or step's energy was checked. r²SCAN's anharmonic X–H stretches were on average 2.6% from 12 measured ones, some of them on free surfaces. That failed our check, as it did no better between like cases than predicting no change. Against 10 measured levels of dangling bonds at Si and SiC under SiO₂, HSE06 was 0.58 eV off on average (28% of the gap). That failed our check, as it did no better between like cases than predicting no change. On Si its +1/0 levels were on average 0.31 eV too low (28%), and its 0/−1 levels 0.13 eV too high (12%). On SiC those of a C adatom over a second-layer C, which may not be the measured centre, were 2.01 eV too high (62%). Against 46 measured levels of main-group defects in bulk crystals, placed in the middle of such stacks' channels, HSE06 gave a value for 43, and was 0.13 eV off on average (7% of the gap). That missed our marks, but beat predicting no change between like cases. Against 24 measured levels of transition metals placed likewise, HSE06 was 0.18 eV off on average (13% of the gap). That passed our check. Against 9 measured levels in insulators, which are less surely assigned, HSE06 gave a value for 7, and was 0.54 eV off on average (8% of the insulator's calculated gap), mostly too low. That missed our marks, but beat predicting no change between like cases. Against 36 measured valence offsets at insulators, HSE06 was 0.73 eV off on average (36% of their size), mostly too low. That missed our marks, but beat predicting no change between like cases. HSE06's isotropic hyperfine couplings were a median of 22% from 9 measured ones. That missed our marks, but beat predicting no change between like cases. For SiO₂ on strained Si₀.₅Ge₀.₅(001), the HSE06 barrier for electrons from Si₀.₅Ge₀.₅ into amorphous SiO₂, as a mean over its interfaces, is 0.70 eV (23%) under one laboratory's measurement. On SiO₂ on strained Si₀.₅Ge₀.₅(001): The disorder of so small a cell leaves a built-in field of about 0.5 V/nm in the film, in HSE06, which shifts its levels with depth."], "members": [{"member": "2 H", "HSE06": 5.19, "HISS": 5.5, "r²SCAN": 5.38}, {"member": "H", "HSE06": 1.56, "HISS": 1.79, "r²SCAN": 1.73}], "agreement": {"margin": 0.05, "all methods": {"on_each_member's_sign": {"agree": 2, "disagree": 0}, "on_each_pair's_order": {"agree": 1, "disagree": 0}}, "HISS against HSE06": {"on_each_member's_sign": {"agree": 2, "disagree": 0}, "on_each_pair's_order": {"agree": 1, "disagree": 0}, "mean_difference": 0.27, "mean_absolute_difference_as_percent_of_the_mean_size": 8.0, "mean_absolute_difference_in_changes_between_members_as_percent_of_their_mean_size": 2.2}, "r²SCAN against HSE06": {"on_each_member's_sign": {"agree": 2, "disagree": 0}, "on_each_pair's_order": {"agree": 1, "disagree": 0}, "mean_difference": 0.18, "mean_absolute_difference_as_percent_of_the_mean_size": 5.3, "mean_absolute_difference_in_changes_between_members_as_percent_of_their_mean_size": 0.6}}}, {"quantity": "the energy that passivation takes up, in eV, with atoms exchanged with their elements and the Fermi level at mid-gap in Si₀.₅Ge₀.₅", "methods_and_checks": ["Plane-wave PAW DFT, with waves that fade out about a cutoff of 510 eV and end at 561, the one k-point (¼, ¼, ¼) and 0.01 eV of Gaussian smearing. The meta-GGA r²SCAN and the screened hybrid HSE06 each relaxed all the atoms, at a fixed lattice. The learned potential PET-MAD proposed the forms. Each defect is in its lowest held charge, and a group such as OH is whole unless a note says otherwise. A layer's band edges are calculated apart, in the same functional on a k-mesh, and lined up by the potential at its inner atoms. They are the bulk material's, and lack a thin layer's confinement, though a monolayer's are those of the lone sheet. A crystal's have r²SCAN's shift from spin–orbit coupling, which nothing else has, and a glass's lie in the tails of its bands. Against 10 measured activation energies of H₂'s reaction with dangling bonds and of the H's loss, with zero-point terms, HSE06 was 0.35 eV off on average (16% of their size). That missed our marks, but beat predicting no change between like cases. The others' mean misses were: HISS 0.36 eV (17%), r²SCAN 0.39 eV (18%). At the Si and Ge of a channel, its barriers counted from H₂ in the gas were on average 0.33 eV too low (21%), and its energies to free an H atom 0.48 eV too high (18%). Some of the measured barriers count from H₂ dissolved in the oxide, which could move that first error by 0.1 eV (6%) either way. Those are all in Si, SiGe, SiC or SiO₂, and no other material's, passivant's or step's energy was checked. r²SCAN's anharmonic X–H stretches were on average 2.6% from 12 measured ones, some of them on free surfaces. That failed our check, as it did no better between like cases than predicting no change. Against 10 measured levels of dangling bonds at Si and SiC under SiO₂, HSE06 was 0.58 eV off on average (28% of the gap). That failed our check, as it did no better between like cases than predicting no change. On Si its +1/0 levels were on average 0.31 eV too low (28%), and its 0/−1 levels 0.13 eV too high (12%). On SiC those of a C adatom over a second-layer C, which may not be the measured centre, were 2.01 eV too high (62%). Against 46 measured levels of main-group defects in bulk crystals, placed in the middle of such stacks' channels, HSE06 gave a value for 43, and was 0.13 eV off on average (7% of the gap). That missed our marks, but beat predicting no change between like cases. Against 24 measured levels of transition metals placed likewise, HSE06 was 0.18 eV off on average (13% of the gap). That passed our check. Against 9 measured levels in insulators, which are less surely assigned, HSE06 gave a value for 7, and was 0.54 eV off on average (8% of the insulator's calculated gap), mostly too low. That missed our marks, but beat predicting no change between like cases. Against 36 measured valence offsets at insulators, HSE06 was 0.73 eV off on average (36% of their size), mostly too low. That missed our marks, but beat predicting no change between like cases. HSE06's isotropic hyperfine couplings were a median of 22% from 9 measured ones. That missed our marks, but beat predicting no change between like cases. For SiO₂ on strained Si₀.₅Ge₀.₅(001), the HSE06 barrier for electrons from Si₀.₅Ge₀.₅ into amorphous SiO₂, as a mean over its interfaces, is 0.70 eV (23%) under one laboratory's measurement. On SiO₂ on strained Si₀.₅Ge₀.₅(001): The disorder of so small a cell leaves a built-in field of about 0.5 V/nm in the film, in HSE06, which shifts its levels with depth."], "members": [{"member": "2 H", "HSE06": -0.66, "HISS": -0.98, "r²SCAN": -0.71}, {"member": "H", "HSE06": 0.7, "HISS": 0.47, "r²SCAN": 0.6}], "agreement": {"margin": 0.05, "all methods": {"on_each_member's_sign": {"agree": 2, "disagree": 0}, "on_each_pair's_order": {"agree": 1, "disagree": 0}}, "HISS against HSE06": {"on_each_member's_sign": {"agree": 2, "disagree": 0}, "on_each_pair's_order": {"agree": 1, "disagree": 0}, "mean_difference": -0.275, "mean_absolute_difference_as_percent_of_the_mean_size": 40.4, "mean_absolute_difference_in_changes_between_members_as_percent_of_their_mean_size": 6.6}, "r²SCAN against HSE06": {"on_each_member's_sign": {"agree": 2, "disagree": 0}, "on_each_pair's_order": {"agree": 1, "disagree": 0}, "mean_difference": -0.075, "mean_absolute_difference_as_percent_of_the_mean_size": 11.0, "mean_absolute_difference_in_changes_between_members_as_percent_of_their_mean_size": 3.7}}}]}